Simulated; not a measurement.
{"formula": "TiMn2", "space_group": "P6_3/mmc", "property": "magnetic moments under pressure", "method": {"name": "r²SCAN, from cells of slightly less and more volume with the shape and atoms relaxed, at 0 K", "program": "dft", "known_error": "In our tests of r²SCAN on three strongly magnetic metals, the net moment's fall with pressure was within 12% of the measured one in two of them, but three times too small in YFe₂, and in 29 crystals whose d ln m/d ln V was 1 or more, another meta-GGA found no magnetic order in half, and typically differed by a factor of two in the rest."}, "notes": ["r²SCAN can give V, Cr or Mn moments that are too large, or that the real metal lacks, and may then make it far too soft. In one test, on ten metals in which a third or more of the atoms were of those elements and had at least 1 μB, three bulk moduli were 24 to 43% below the measured ones, and the rest within 18%.", "The remaining notes are on the crystal's structure and ground state.", "r²SCAN can give a metal moments that are too large, or that the real one lacks, and can choose the wrong order."], "caution": "The crystal's structure or ground state is in some doubt; see the notes after the results.", "values": {"log_moment_slope_with_log_volume": 1.83, "hydrostatic_bulk_modulus_GPa": 86.4}, "structure": {"cell": {"a": 4.985, "c": 7.91}, "sites": [["Ti", "4f", "1/3", "2/3", 0.0695], ["Mn", "2a", 0, 0, 0], ["Mn", "6h", 0.8277, 0.6554, 0.25]], "relaxed_in": "r²SCAN", "starting_structure": "a calculated one from the Materials Project"}, "ground_state": {"method": "r²SCAN", "program": "dft", "energy_above_hull_meV_per_atom": 0, "magnetic_order": "antiferromagnetic"}, "notes_on_the_results": {"notes": ["With 2% less and more volume (steps of 0.02 in ln V), and the shape and atoms relaxed, in the same magnetic order, the pressure changes by +1.80 and −1.66 GPa, which is a bulk modulus of 86.4 GPa. Each 1% of volume changes a by 0.35% and c by 0.31%.", "The integral of the spin density's size, which is 2.25 μB per atom, changes by −3.76% when squeezed and by +3.57% when stretched, so d ln m/d ln V is 1.83.", "The remaining notes are on the crystal's structure and ground state.", "In its magnetic order, a distortion strains the crystal by up to 1.7% and shifts atoms by up to 0.09 Å, which is averaged out in the structure that is given."]}, "run_times": {"this_property": ["r²SCAN relaxation in a fixed cell, 6 runs (24 atoms, 280 k-points, spin-polarised): from 44 s (2 steps) to 1.8 min (5 steps) on 16 vCPUs (AMD EPYC), summing to 7.2 min."]}}